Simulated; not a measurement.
{"formula": "LiAl3", "space_group": "Pm-3m", "property": "relaxed structure and ground state", "method": {"name": "r²SCAN", "program": "VASP 6.6.1", "in_general": "The crystal is relaxed with density functional theory in VASP, a plane-wave PAW code, using r²SCAN, a meta-GGA functional, with spin. DFT starts from a learned potential's guess (PET-MAD or PET-OMat) where that lies near the starting structure, and from the starting structure too where the guess goes far. A few collinear magnetic orders are tried wherever a moment survives, and the relaxation keeps the starting symmetry unless such an order lowers it. All this is at 0 K, for perfectly ordered crystals, without zero-point energy, spin–orbit coupling, a Hubbard U or long-range dispersion forces. VASP gives the energies, forces and stresses, and our own optimiser moves the atoms and the cell, with the stress corrected for the finite cutoff."}, "values": {"volume_Å3_per_atom": 15.96, "density_g_per_cm3": 2.29, "formation_energy_eV_per_atom": -0.086, "cohesive_energy_eV_per_atom": 3.18, "band_gap_eV": 0.0, "magnetic_order": "none"}, "structure": {"cell": {"a": 3.996}, "sites": [["Li", "1a", 0, 0, 0], ["Al", "3c", 0, 0.5, 0.5]], "relaxed_in": "r²SCAN", "starting_structure": "a calculated one from the Materials Project", "before_relaxation": {"space_group": "Pm-3m", "cell": {"a": 3.996}, "sites": [["Li", "1a", 0, 0, 0], ["Al", "3c", 0, 0.5, 0.5]]}}, "notes_on_the_results": {"notes": ["Relaxed LiAl₃: space group Pm-3m, 4 atoms in the primitive cell, 15.96 Å³ per atom, 2.29 g/cm³", "Neighbours: Li has 12 Al at 2.83 Å [cuboctahedron]. Al has 4 Li at 2.83 Å and 8 Al at 2.83 Å [cuboctahedron]. The shortest Li–Li distance is 4.00 Å.", "Formation energy: −0.086 eV per atom, from bcc Li (space group Im-3m) and fcc Al (space group Fm-3m).", "Magnetism: no moments survive from a start with parallel spins. The first, coarse run had moments, which died in the relaxation.", "Band gap (r²SCAN): none, so it is a metal. The density of states at the Fermi level, averaged over about 0.1 eV, is 0.30 per eV per atom."]}, "run_times": {"this_calculation": ["VASP, r²SCAN single point (4 atoms, 5×5×5 k-mesh, spin-polarised, light settings): 19 s on 4 vCPUs (AMD EPYC).", "The learned potential PET-OMat, finite-difference Hessian to precondition DFT's relaxation, 3 runs (4 atoms): 9 to 14 s each on 4 vCPUs (AMD EPYC), summing to 33 s.", "VASP, r²SCAN relaxation, 3 runs (4 atoms, 3 steps): from 63 s (13×13×13 k-mesh) to 76 s (500 k-points, spin-polarised) on 4 vCPUs (AMD EPYC), summing to 3.5 min.", "VASP, r²SCAN single point with band energies (4 atoms, 686 k-points, bands at 100 k-points): 36 s on 4 vCPUs (AMD EPYC).", "Together these used 20 vCPU-minutes."]}}